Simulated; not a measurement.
{"material": "amorphous Hf₀.₆La₀.₄O₁.₈ on monolayer WSe₂", "family": "amorphous insulators on monolayer channels", "design": {"channel": "WSe2", "host": "Hf", "guest": "La", "share": 0.4, "nitrogen": 0}, "what": "one cell of amorphous Hf₀.₆La₀.₄O₁.₈", "formula": "Hf21La14O63", "method": "Quenched from the melt with the learned potential PET-MAD, which also gave the vibrations, and relaxed with its cell in r²SCAN (our DFT code). The gap with vibrations is from one snapshot, so its difference from the gap at rest is noisy. A gap is at Γ. It passes over one filled level for every 20 anions, and up to as many empty ones that are spread over fewer than ten atoms. The optical permittivity is from r²SCAN in VASP.", "check_against_measurements": {"summary": "This method failed its check, against 20 barriers for holes by photoemission on MoS₂ and WS₂ of one or more layers. A change of insulator was 1.31 eV off (root mean square), where 0.5 was allowed and predicting no change gives 1.28. The values were 1.0 eV off, and the worst, one each of TiO₂ and ZnO, 2.5 eV. Three changes of channel on silica were 0.95 eV off, against 0.57. Six conduction edges by internal photoemission were from 0.4 eV too low to 1.4 eV too high. These figures are from before hydrogen was tethered to the anions in the melt. The channel's gap, which the barrier for electrons subtracts, is unchecked, as are the density, the permittivity and the bonds.", "properties": {}}, "caveats": ["By our own rule, a cell is partly crystallised if its cations' strongest Bragg peak is over half a perfect crystal's. Glassy ones have 0.15 to 0.4 of it, and some lie between.", "The hybrid's gaps of these glasses can miss those of real films by about 2 eV either way. Silica's is 9.9 eV against a measured 8.9 (Afanas'ev and Stesmans, 2000)."], "quench_ps": 14.1, "partly_crystallised": false, "density_g_cm3": 7.778, "optical_permittivity_zz": 4.117, "gap_ev": {"r2scan": 4.358, "hse06": 5.463, "dielectric_dependent_pbe0": 6.146, "dielectric_dependent_pbe0_with_vibrations": 5.526}, "cations": {"Hf": {"anions_around": 6.0, "median_bond_angstrom": 2.089}, "La": {"anions_around": 7.357, "median_bond_angstrom": 2.526}}, "largest_force_left_ev_angstrom": 0.06, "structure_from_learned_potential": {"lattice_angstrom": [[11.232, 0.0, 0.0], [0.0, 11.232, 0.0], [0.0, 0.0, 11.232]], "sites_fractional": [["O", 0.7714, 0.3528, 0.5854], ["Hf", 0.2019, 0.0901, 0.3821], ["Hf", 0.6016, 0.2155, 0.0806], ["O", 0.8416, 0.0364, 0.8465], ["Hf", 0.6621, 0.6762, 0.3458], ["Hf", 0.8426, 0.603, 0.5772], ["O", 0.6243, 0.0568, 0.9954], ["O", 0.4525, 0.6055, 0.7182], ["La", 0.3503, 0.3474, 0.4291], ["O", 0.2317, 0.9862, 0.985], ["O", 0.0933, 0.0444, 0.7576], ["O", 0.4204, 0.947, 0.1869], ["O", 0.2501, 0.9163, 0.3948], ["O", 0.829, 0.7708, 0.6483], ["La", 0.5699, 0.4237, 0.7809], ["La", 0.9561, 0.9607, 0.6009], ["O", 0.4278, 0.181, 0.0134], ["O", 0.7393, 0.4968, 0.1883], ["O", 0.5039, 0.9456, 0.5777], ["Hf", 0.8214, 0.4053, 0.0601], ["O", 0.7363, 0.8566, 0.0233], ["Hf", 0.6546, 0.8478, 0.6017], ["O", 0.0971, 0.104, 0.5263], ["O", 0.7911, 0.5479, 0.7492], ["O", 0.9131, 0.1748, 0.6673], ["O", 0.5282, 0.5567, 0.3566], ["O", 0.5621, 0.7391, 0.2018], ["O", 0.9911, 0.658, 0.4848], ["O", 0.2793, 0.7443, 0.8321], ["Hf", 0.9441, 0.4755, 0.8112], ["O", 0.079, 0.5873, 0.8122], ["Hf", 0.8064, 0.9122, 0.2955], ["O", 0.6717, 0.0008, 0.2153], ["Hf", 0.1785, 0.3912, 0.1747], ["O", 0.4737, 0.8769, 0.9482], ["O", 0.6693, 0.8536, 0.4087], ["O", 0.1896, 0.4401, 0.9997], ["La", 0.7726, 0.7236, 0.8722], ["Hf", 0.313, 0.0871, 0.1211], ["O", 0.976, 0.3845, 0.1543], ["O", 0.6399, 0.669, 0.539], ["La", 0.1554, 0.6226, 0.6183], ["Hf", 0.0787, 0.9332, 0.0778], ["O", 0.1647, 0.8397, 0.638], ["La", 0.9623, 0.1813, 0.223], ["La", 0.9964, 0.3032, 0.5203], ["O", 0.5989, 0.8082, 0.7675], ["Hf", 0.8051, 0.0268, 0.0141], ["O", 0.9792, 0.4835, 0.6306], ["O", 0.911, 0.0014, 0.3983], ["La", 0.5027, 0.0496, 0.8136], ["La", 0.3173, 0.754, 0.269], ["O", 0.7882, 0.2043, 0.092], ["O", 0.8986, 0.3227, 0.8926], ["O", 0.3292, 0.0985, 0.5199], ["O", 0.1365, 0.2651, 0.8136], ["La", 0.9511, 0.5836, 0.2808], ["Hf", 0.9804, 0.165, 0.8426], ["O", 0.5702, 0.2451, 0.2471], ["La", 0.6789, 0.3663, 0.3947], ["O", 0.5978, 0.6164, 0.9297], ["O", 0.3774, 0.6627, 0.0395], ["La", 0.527, 0.0564, 0.3737], ["O", 0.364, 0.2184, 0.7771], ["Hf", 0.7306, 0.1864, 0.6333], ["O", 0.82, 0.7385, 0.2666], ["Hf", 0.2267, 0.1647, 0.6745], ["Hf", 0.5691, 0.8865, 0.0968], ["O", 0.9919, 0.0966, 0.0085], ["Hf", 0.4578, 0.7133, 0.87], ["Hf", 0.1894, 0.8977, 0.8196], ["Hf", 0.3261, 0.9063, 0.5597], ["O", 0.6246, 0.2149, 0.7675], ["O", 0.6434, 0.3684, 0.0025], ["O", 0.3452, 0.4167, 0.2244], ["O", 0.052, 0.8374, 0.9254], ["Hf", 0.2897, 0.3041, 0.9248], ["O", 0.2079, 0.3105, 0.5765], ["O", 0.6252, 0.1827, 0.4885], ["La", 0.5077, 0.5178, 0.1085], ["O", 0.3193, 0.9895, 0.7295], ["O", 0.3856, 0.753, 0.4885], ["O", 0.2138, 0.233, 0.0773], ["O", 0.7464, 0.0003, 0.6133], ["Hf", 0.465, 0.5904, 0.5399], ["O", 0.2971, 0.5347, 0.4936], ["O", 0.8828, 0.5502, 0.9707], ["O", 0.9116, 0.9541, 0.153], ["O", 0.3482, 0.15, 0.2916], ["O", 0.1372, 0.2729, 0.3271], ["O", 0.1486, 0.0443, 0.2107], ["O", 0.1446, 0.5637, 0.2158], ["La", 0.1691, 0.6425, 0.9942], ["O", 0.4192, 0.4233, 0.9212], ["O", 0.1514, 0.795, 0.1584], ["O", 0.869, 0.2858, 0.3637], ["O", 0.7873, 0.5527, 0.4148], ["O", 0.5101, 0.4178, 0.5614]]}, "structure_after_r2scan": {"lattice_angstrom": [[11.28, 0.16, -0.019], [0.16, 11.668, -0.035], [-0.019, -0.035, 10.872]], "sites_fractional": [["O", 0.7421, 0.3524, 0.6124], ["Hf", 0.2196, 0.111, 0.3915], ["Hf", 0.5996, 0.2226, 0.0721], ["O", 0.8503, 0.0459, 0.8437], ["Hf", 0.654, 0.6844, 0.3515], ["Hf", 0.8594, 0.5961, 0.5903], ["O", 0.6299, 0.0584, 0.9932], ["O", 0.4581, 0.5997, 0.7216], ["La", 0.3577, 0.3601, 0.3967], ["O", 0.2363, 0.9896, 0.993], ["O", 0.0977, 0.0478, 0.7687], ["O", 0.4313, 0.9688, 0.1801], ["O", 0.2846, 0.9342, 0.3841], ["O", 0.8302, 0.7613, 0.6481], ["La", 0.5967, 0.4248, 0.7635], ["La", 0.9506, 0.9649, 0.6147], ["O", 0.4327, 0.1798, 0.0075], ["O", 0.7408, 0.4841, 0.1936], ["O", 0.4951, 0.9132, 0.5827], ["Hf", 0.8182, 0.3931, 0.0547], ["O", 0.7482, 0.8647, 0.0238], ["Hf", 0.6583, 0.8378, 0.6134], ["O", 0.0969, 0.0887, 0.5228], ["O", 0.8077, 0.5413, 0.7607], ["O", 0.9087, 0.1719, 0.662], ["O", 0.506, 0.5838, 0.339], ["O", 0.5652, 0.7675, 0.2065], ["O", 0.9967, 0.6373, 0.4816], ["O", 0.2853, 0.7492, 0.8283], ["Hf", 0.9859, 0.4718, 0.8354], ["O", 0.0601, 0.6239, 0.8138], ["Hf", 0.8056, 0.9043, 0.2967], ["O", 0.6771, 0.0052, 0.2244], ["Hf", 0.1522, 0.384, 0.1545], ["O", 0.4785, 0.8746, 0.9452], ["O", 0.6737, 0.8542, 0.4163], ["O", 0.1448, 0.4372, 0.954], ["La", 0.7793, 0.7024, 0.8904], ["Hf", 0.3172, 0.0989, 0.1176], ["O", 0.9662, 0.3616, 0.1541], ["O", 0.607, 0.6828, 0.5344], ["La", 0.1585, 0.6402, 0.6168], ["Hf", 0.0894, 0.9382, 0.0938], ["O", 0.1526, 0.8506, 0.6413], ["La", 0.9548, 0.1739, 0.243], ["La", 0.0169, 0.3032, 0.538], ["O", 0.6104, 0.7869, 0.7795], ["Hf", 0.8122, 0.0291, 0.0158], ["O", 0.9964, 0.4745, 0.6456], ["O", 0.8953, 0.9917, 0.4127], ["La", 0.506, 0.0483, 0.8072], ["La", 0.3471, 0.7725, 0.2597], ["O", 0.783, 0.2011, 0.0989], ["O", 0.9018, 0.323, 0.8917], ["O", 0.3443, 0.0796, 0.5318], ["O", 0.1249, 0.2709, 0.7745], ["La", 0.9314, 0.5679, 0.2753], ["Hf", 0.9816, 0.1683, 0.8453], ["O", 0.557, 0.301, 0.2247], ["La", 0.6823, 0.3706, 0.397], ["O", 0.6006, 0.609, 0.9403], ["O", 0.3789, 0.6635, 0.0447], ["La", 0.5261, 0.04, 0.3924], ["O", 0.3573, 0.211, 0.774], ["Hf", 0.7272, 0.1825, 0.6317], ["O", 0.8143, 0.7326, 0.2682], ["Hf", 0.2303, 0.1451, 0.6723], ["Hf", 0.5783, 0.9026, 0.0913], ["O", 0.9928, 0.1013, 0.0167], ["Hf", 0.4648, 0.7099, 0.8736], ["Hf", 0.1921, 0.8987, 0.8283], ["Hf", 0.3181, 0.898, 0.561], ["O", 0.6146, 0.2116, 0.7644], ["O", 0.6456, 0.3631, 0.9856], ["O", 0.3189, 0.4263, 0.1989], ["O", 0.0594, 0.8458, 0.9383], ["Hf", 0.2847, 0.314, 0.9042], ["O", 0.2284, 0.2619, 0.5284], ["O", 0.6329, 0.1807, 0.4736], ["La", 0.5029, 0.5038, 0.1068], ["O", 0.318, 0.9868, 0.7356], ["O", 0.3416, 0.7364, 0.4968], ["O", 0.215, 0.2411, 0.0551], ["O", 0.7197, 0.9993, 0.6336], ["Hf", 0.4511, 0.5905, 0.5379], ["O", 0.2878, 0.518, 0.5116], ["O", 0.8928, 0.5377, 0.9893], ["O", 0.9197, 0.9571, 0.1617], ["O", 0.3628, 0.162, 0.2922], ["O", 0.1352, 0.2777, 0.3103], ["O", 0.1559, 0.058, 0.2188], ["O", 0.1099, 0.5515, 0.1829], ["La", 0.1717, 0.6493, 0.9996], ["O", 0.4095, 0.4222, 0.9175], ["O", 0.1661, 0.7996, 0.165], ["O", 0.8767, 0.2943, 0.3883], ["O", 0.7732, 0.5582, 0.4352], ["O", 0.5159, 0.4281, 0.5379]]}, "run_times": ["r²SCAN and HSE06 on the channel in our DFT code, 2 runs (3 to 12 atoms): 24 to 45 s each on 16 vCPUs (AMD EPYC, Intel Xeon).", "melt, quench and vibrations of the glass with PET-MAD, 6 runs (98 atoms): 1,473 to 1,861 s each on 4 vCPUs (AMD EPYC).", "r²SCAN relaxation of the glass in our DFT code, 6 runs (98 atoms): 194 to 507 s each on 16 vCPUs (AMD EPYC, Intel Xeon).", "levels of the glass in our DFT code, once with HSE06 and twice with dielectric-dependent PBE0, 6 runs (98 atoms): 481 to 1,260 s each on 16 vCPUs (AMD EPYC, Intel Xeon).", "melt and quench of the film with PET-MAD, 16 runs (124 atoms): 1,356 to 2,573 s each on 4 vCPUs (AMD EPYC).", "relaxation of the sheet on the film with PET-MAD and D3, 16 runs (160 atoms): 383 to 1,130 s each on 4 vCPUs (AMD EPYC).", "r²SCAN+rVV10 relaxation of the stack in our DFT code, 16 runs (160 atoms): 116 to 248 s each on 16 vCPUs (AMD EPYC, Intel Xeon)."]}